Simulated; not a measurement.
{"formula": "C15H16N2O6", "space_group": "P2_1", "property": "electric field gradients and quadrupole couplings", "method": {"name": "r²SCAN+rVV10", "program": "dft", "known_error": "In our tests on 74 crystals, 83 quadrupole couplings of various elements lay typically 10% from the measured ones, and within 25% four times in five, though small ones can be far off."}, "notes": ["The gradients are for atoms at rest. Vzz is the tensor's principal value of largest size. A coupling is the size of eQVzz/h, for the isotope's tabulated quadrupole moment Q (Stone, IAEA, INDC(NDS)-0833, 2021). A site's number counts its element's sites in the structure's order.", "Our tests had no ²H, and no ¹⁴N in a molecule. Where water or a CH₃, NH₃ or NH₄ group turns, a measured coupling is an average, and can be far smaller.", "The remaining notes are on the crystal's structure and ground state.", "In a crystal of molecules, the gap in r²SCAN+rVV10 was typically 35 to 45% narrower than by G₀W₀ in our tests."], "caution": "Some of these results are doubtful; see the notes after them.", "values": {"sites": {"C1": {"Vzz_1e21_V_per_m2": 3.19, "asymmetry": 0.08}, "C2": {"Vzz_1e21_V_per_m2": 3.22, "asymmetry": 0.07}, "C3": {"Vzz_1e21_V_per_m2": 3.87, "asymmetry": 0.45}, "C4": {"Vzz_1e21_V_per_m2": 2.75, "asymmetry": 0.24}, "C5": {"Vzz_1e21_V_per_m2": 3.07, "asymmetry": 0.09}, "C6": {"Vzz_1e21_V_per_m2": 2.41, "asymmetry": 0.55}, "C7": {"Vzz_1e21_V_per_m2": 2.97, "asymmetry": 0.09}, "C8": {"Vzz_1e21_V_per_m2": 2.81, "asymmetry": 0.39}, "C9": {"Vzz_1e21_V_per_m2": -3.84, "asymmetry": 0.95}, "C10": {"Vzz_1e21_V_per_m2": 5.05, "asymmetry": 0.05}, "C11": {"Vzz_1e21_V_per_m2": 4.99, "asymmetry": 0.07}, "C12": {"Vzz_1e21_V_per_m2": 2.74, "asymmetry": 0.53}, "C13": {"Vzz_1e21_V_per_m2": 3.43, "asymmetry": 0.46}, "C14": {"Vzz_1e21_V_per_m2": 3.77, "asymmetry": 0.12}, "C15": {"Vzz_1e21_V_per_m2": 2.63, "asymmetry": 0.13}, "H1": {"Vzz_1e21_V_per_m2": 2.73, "asymmetry": 0.06, "isotope": "2H", "quadrupole_coupling_size_MHz": 0.189, "highest_NQR_line_MHz": 0.144}, "H2": {"Vzz_1e21_V_per_m2": 2.89, "asymmetry": 0.05, "isotope": "2H", "quadrupole_coupling_size_MHz": 0.2, "highest_NQR_line_MHz": 0.152}, "H3": {"Vzz_1e21_V_per_m2": 2.89, "asymmetry": 0.04, "isotope": "2H", "quadrupole_coupling_size_MHz": 0.2, "highest_NQR_line_MHz": 0.152}, "H4": {"Vzz_1e21_V_per_m2": 2.9, "asymmetry": 0.04, "isotope": "2H", "quadrupole_coupling_size_MHz": 0.2, "highest_NQR_line_MHz": 0.152}, "H5": {"Vzz_1e21_V_per_m2": 2.69, "asymmetry": 0.07, "isotope": "2H", "quadrupole_coupling_size_MHz": 0.186, "highest_NQR_line_MHz": 0.143}, "H6": {"Vzz_1e21_V_per_m2": 2.83, "asymmetry": 0.07, "isotope": "2H", "quadrupole_coupling_size_MHz": 0.196, "highest_NQR_line_MHz": 0.15}, "H7": {"Vzz_1e21_V_per_m2": 2.55, "asymmetry": 0.05, "isotope": "2H", "quadrupole_coupling_size_MHz": 0.177, "highest_NQR_line_MHz": 0.134}, "H8": {"Vzz_1e21_V_per_m2": 2.8, "asymmetry": 0.08, "isotope": "2H", "quadrupole_coupling_size_MHz": 0.193, "highest_NQR_line_MHz": 0.149}, "H9": {"Vzz_1e21_V_per_m2": 2.77, "asymmetry": 0.07, "isotope": "2H", "quadrupole_coupling_size_MHz": 0.191, "highest_NQR_line_MHz": 0.147}, "H10": {"Vzz_1e21_V_per_m2": 2.53, "asymmetry": 0.03, "isotope": "2H", "quadrupole_coupling_size_MHz": 0.175, "highest_NQR_line_MHz": 0.132}, "H11": {"Vzz_1e21_V_per_m2": 3.53, "asymmetry": 0.17, "isotope": "2H", "quadrupole_coupling_size_MHz": 0.244, "highest_NQR_line_MHz": 0.193}, "H12": {"Vzz_1e21_V_per_m2": 2.72, "asymmetry": 0.09, "isotope": "2H", "quadrupole_coupling_size_MHz": 0.188, "highest_NQR_line_MHz": 0.146}, "H13": {"Vzz_1e21_V_per_m2": 2.73, "asymmetry": 0.07, "isotope": "2H", "quadrupole_coupling_size_MHz": 0.188, "highest_NQR_line_MHz": 0.145}, "H14": {"Vzz_1e21_V_per_m2": 2.77, "asymmetry": 0.06, "isotope": "2H", "quadrupole_coupling_size_MHz": 0.192, "highest_NQR_line_MHz": 0.147}, "H15": {"Vzz_1e21_V_per_m2": 2.69, "asymmetry": 0.09, "isotope": "2H", "quadrupole_coupling_size_MHz": 0.186, "highest_NQR_line_MHz": 0.144}, "H16": {"Vzz_1e21_V_per_m2": 2.74, "asymmetry": 0.07, "isotope": "2H", "quadrupole_coupling_size_MHz": 0.189, "highest_NQR_line_MHz": 0.146}, "O1": {"Vzz_1e21_V_per_m2": -19.6, "asymmetry": 0.84, "isotope": "17O", "quadrupole_coupling_size_MHz": 12.2, "highest_NQR_line_MHz": 3.3}, "O2": {"Vzz_1e21_V_per_m2": -17.1, "asymmetry": 0.4, "isotope": "17O", "quadrupole_coupling_size_MHz": 10.6, "highest_NQR_line_MHz": 3.09}, "O3": {"Vzz_1e21_V_per_m2": -23.8, "asymmetry": 0.99, "isotope": "17O", "quadrupole_coupling_size_MHz": 14.7, "highest_NQR_line_MHz": 3.9}, "O4": {"Vzz_1e21_V_per_m2": -12.2, "asymmetry": 0.51, "isotope": "17O", "quadrupole_coupling_size_MHz": 7.55, "highest_NQR_line_MHz": 2.17}, "O5": {"Vzz_1e21_V_per_m2": 17.1, "asymmetry": 0.99, "isotope": "17O", "quadrupole_coupling_size_MHz": 10.6, "highest_NQR_line_MHz": 2.81}, "O6": {"Vzz_1e21_V_per_m2": -14.8, "asymmetry": 0.09, "isotope": "17O", "quadrupole_coupling_size_MHz": 9.19, "highest_NQR_line_MHz": 2.75}, "N1": {"Vzz_1e21_V_per_m2": -8.64, "asymmetry": 0.09, "Vzz_axis": "at 76° to its shortest bond (to C)", "isotope": "14N", "quadrupole_coupling_size_MHz": 4.27, "highest_NQR_line_MHz": 3.3}, "N2": {"Vzz_1e21_V_per_m2": -12.1, "asymmetry": 0.75, "Vzz_axis": "at 82° to its shortest bond (to C)", "isotope": "14N", "quadrupole_coupling_size_MHz": 6.0, "highest_NQR_line_MHz": 5.62}}}, "structure": {"cell": {"a": 7.497, "b": 8.691, "c": 10.814, "beta": 92.65}, "sites": [["C", "2a", 0.0139, 0, 0.3719], ["C", "2a", -0.0099, 0.3436, 0.6009], ["C", "2a", 0.0168, 0.4318, 0.0873], ["C", "2a", 0.0622, 0.5531, 0.7395], ["C", "2a", 0.0698, 0.2417, 0.6855], ["C", "2a", 0.1425, 0.4511, 0.8251], ["C", "2a", 0.1465, 0.2947, 0.7974], ["C", "2a", 0.1885, 0.3361, 0.1083], ["C", "2a", 0.2149, 0.5174, 0.9461], ["C", "2a", 0.2824, 0.3448, 0.235], ["C", "2a", 0.3507, 0.7877, 0.1846], ["C", "2a", 0.4344, 0.9844, 0.6862], ["C", "2a", 0.4736, 0.449, 0.0841], ["C", "2a", 0.5233, 0.722, 0.4335], ["C", "2a", 0.4808, 0.3792, 0.2147], ["H", "2a", 0.0393, 0.9691, 0.8265], ["H", "2a", 0.0682, 0.8029, 0.4865], ["H", "2a", 0.0584, 0.6752, 0.76], ["H", "2a", 0.0772, 0.0801, 0.4369], ["H", "2a", 0.0835, 0.8668, 0.9675], ["H", "2a", 0.0736, 0.1201, 0.6635], ["H", "2a", 0.1656, 0.2151, 0.084], ["H", "2a", 0.2234, 0.7964, 0.1329], ["H", "2a", 0.2104, 0.2144, 0.8622], ["H", "2a", 0.2977, 0.6178, 0.9299], ["H", "2a", 0.3374, 0.7537, 0.711], ["H", "2a", 0.3683, 0.8871, 0.2456], ["H", "2a", 0.397, 0.7429, 0.4766], ["H", "2a", 0.3832, 0.164, 0.5023], ["H", "2a", 0.4614, 0.7779, 0.1232], ["H", "2a", 0.5823, 0.8309, 0.4063], ["O", "2a", 0.0723, 0.565, 0.0222], ["O", "2a", 0.217, 0.3239, 0.3329], ["O", "2a", 0.3348, 0.6484, 0.2558], ["O", "2a", 0.3064, 0.9356, 0.6219], ["O", "2a", 0.4245, 0.7395, 0.7807], ["O", "2a", 0.4104, 0.0263, 0.9608], ["N", "2a", 0.3136, 0.4097, 0.0264], ["N", "2a", 0.4907, 0.6219, 0.328]], "relaxed_in": "r²SCAN+rVV10", "starting_structure": "a measured one from the Crystallography Open Database"}, "ground_state": {"method": "r²SCAN+rVV10", "program": "dft", "energy_above_hull_meV_per_atom": 296, "magnetic_order": "none"}, "notes_on_the_results": {"notes": ["By Löwdin's projections, N1's p orbital along the axis of Vzz holds 1.59 electrons, and the two across it 1.17 each on average; N2's p orbital along the axis of Vzz holds 1.58 electrons, and the two across it 1.07 each on average. These counts move charge from anions to cations, so they compare only between sites with like neighbours, and to about 0.03 electron. In our tests such counts followed large changes of a gradient, but not always those of about 10%.", "Where the asymmetry is near 1, Vzz's sign and axis say little.", "The remaining notes are on the crystal's structure and ground state.", "The crystal's relaxation moved far from the starting structure.", "Its volume ends 6% smaller and its cell's b ends 6% shorter than in the measured structure from which it began. The calculation leaves out thermal and zero-point expansion."]}, "run_times": {"this_property": ["r²SCAN+rVV10 single point with electric field gradients (78 atoms, 60 k-points): 43 s on 16 vCPUs (Intel Xeon).", "r²SCAN+rVV10 single point (78 atoms, 60 k-points): 82 s on 16 vCPUs (Intel Xeon).", "Together these used 33 vCPU-minutes."]}}